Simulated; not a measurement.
{"formula": "C10H22O4SeSn2", "space_group": "P-1", "property": "refractive index and optical absorption", "method": {"name": "r²SCAN+rVV10 by independent particles, moved to HSE06's gap, without excitons, local fields, phonons or spin–orbit coupling", "program": "dft", "known_error": "In our tests on 54 crystals with direct gaps over 1.2 eV, it missed the refractive index measured below the gap by 3% on average, while Abbe numbers were about a quarter too high, and absorption near the edge was often only half the measured."}, "notes": ["Local fields would lower the index and the absorption most for light polarised perpendicular to its layers. In our tests on four layered semiconductors, that index less the one within the layers was 0.2 to 0.6 too high, so a large birefringence may be half the real one, and a small one many times too small or of the wrong sign.", "Coordinates of k are in the reciprocal axes of the conventional cell.", "The remaining notes are on the crystal's structure and ground state.", "The gap in r²SCAN+rVV10 is typically 20 to 30% too narrow, by our tests."], "caution": "Some of these results are doubtful; see the notes after them.", "structure": {"cell": {"a": 8.093, "b": 9.909, "c": 10.769, "alpha": 99.57, "beta": 100.98, "gamma": 110.69}, "sites": [["Sn", "2i", 0.1286, 0.4675, 0.2924], ["Sn", "2i", 0.3024, 0.097, 0.7596], ["H", "2i", 0.0788, 0.6023, 0.953], ["H", "2i", 0.0575, 1.0026, 0.2535], ["H", "2i", 0.0493, 0.7074, 0.2742], ["H", "2i", 0.0639, 0.9864, 0.8974], ["H", "2i", 0.0254, 0.7562, 0.9291], ["H", "2i", 0.0626, 0.1612, 0.8769], ["H", "2i", 0.1276, 0.2467, 0.405], ["H", "2i", 0.1385, 0.3998, 0.0381], ["H", "2i", 0.1392, -0.0146, 0.4981], ["H", "2i", 0.1221, 0.7133, 0.441], ["H", "2i", 0.1697, 0.4081, 0.5288], ["H", "2i", 0.2881, 0.7698, 0.3518], ["H", "2i", 0.3505, 0.3931, 0.4637], ["H", "2i", 0.3713, 1.0088, 0.5314], ["H", "2i", 0.3495, 0.7272, 0.1054], ["H", "2i", 0.362, 0.592, 0.8801], ["H", "2i", 0.3158, 0.1672, 0.5297], ["H", "2i", 0.3612, 0.9088, 0.1648], ["H", "2i", 0.4241, 0.666, 0.5885], ["H", "2i", 0.4215, 0.391, 0.0321], ["H", "2i", 0.436, 0.8689, 0.0237], ["H", "2i", 0.4992, 0.8643, 0.6418], ["C", "2i", 0.0305, 0.3646, 0.0874], ["C", "2i", 0.0643, 0.0561, 0.8292], ["C", "2i", 0.151, 0.6921, 0.3466], ["C", "2i", 0.204, 0.3668, 0.4412], ["C", "2i", 0.262, 0.7365, 0.6999], ["C", "2i", 0.2784, 0.0604, 0.5545], ["C", "2i", 0.4291, 0.8455, 0.1184], ["C", "2i", 0.4407, 0.7586, 0.667], ["C", "2i", 0.4657, 0.4438, 0.7869], ["C", "2i", 0.4941, 0.5939, 0.87], ["O", "2i", 0.1567, 0.6016, 0.6853], ["O", "2i", 0.2234, 0.8447, 0.7412], ["O", "2i", 0.3328, 0.3359, 0.8], ["O", "2i", 0.432, 0.5724, 0.2826], ["Se", "2i", 0.3726, 0.2261, 0.1783]], "relaxed_in": "r²SCAN+rVV10", "starting_structure": "a measured one from the Crystallography Open Database"}, "values": {"refractive_index_at_long_wavelengths": 1.69, "electronic_permittivity": 2.85, "refractive_index_at_589_nm": 1.71, "refractive_index_at_589_nm_by_polarisation": {"at 24° from c": 1.69, "at 29° from a": 1.71, "at 48° from b": 1.73}, "birefringence_at_long_wavelengths": 0.04, "birefringence_at_589_nm": 0.042, "abbe_number": 43, "onset_of_direct_absorption_at_1_per_μm_eV": 5.0, "onset_above_band_gap_eV": 0.01, "onset_of_direct_absorption_at_10_per_μm_eV": 6.33, "direct_absorption_at_589_nm_per_μm": 0, "efficiency_of_an_ideal_solar_cell_0.5_μm_thick_by_direct_absorption_percent": 0.0}, "ground_state": {"method": "r²SCAN+rVV10", "program": "dft", "energy_above_hull_meV_per_atom": 173, "magnetic_order": "none"}, "notes_on_the_results": {"notes": ["Every transition is moved up by 0.97 eV, which makes the least direct gap 5.00 eV, as in HSE06. That is also its band gap, to within 0.02 eV.", "The transition across r²SCAN+rVV10's least direct gap, at a point near k = (0, 0.2, 0.02), is weak: its Kane energy 2|p|²/m is 0.04 eV, as a mean over polarisations. That is summed over the 2 transitions within about 0.03 eV of the lowest. The first transition at that point whose mean Kane energy is 1 eV or more lies 1.75 eV higher.", "Some polarisation reaches 1 per μm at 5.00 eV, but from 5.42 to 5.97 eV none does, and only at 6.05 eV do they all. The first polarisation lies at 23° from a and the last at 26° from c, 78° apart. In between, the strongest absorption falls back to 0.00 per μm, at 5.21 eV.", "Up to 12 eV, the mean ε₂, smoothed by 0.1 eV, has peaks of 4.4 at 7.9 eV and 3.3 at 8.4 eV.", "A weaker band lies below the main absorption, and the onset at 1 per μm may be either's.", "The onsets share the error of HSE06's gap. In our tests on crystals other than halides to which it gave 4 to 6 eV, HSE06 missed 14 measured band gaps by 0.4 eV on average, nearly always too narrow, and 28 edges of absorption by as much, either way.", "The remaining notes are on the crystal's structure and ground state.", "Its volume ends 10% smaller and its cell's c ends 6% shorter than in the measured structure from which it began. The calculation leaves out thermal and zero-point expansion."]}, "run_times": {"this_property": ["HSE06 single point with band energies (78 atoms, 8 k-points, bands at 6 k-points): 40 s on 32 vCPUs (AMD EPYC).", "r²SCAN+rVV10 single point with independent-particle optics (78 atoms, 36 k-points, 317 bands, k·p interpolation between the k-points): 92 s on 16 vCPUs (AMD EPYC).", "r²SCAN+rVV10 single point with independent-particle optics (78 atoms, 36 k-points, 1 k-point for the optics, 117 empty bands): 62 s on 16 vCPUs (Intel Xeon).", "Together these used 62 vCPU-minutes."]}}